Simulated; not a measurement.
{"title": "an adsorbed PtF taking F from the terrace, and leaving as PtF₂, on Pt(111) with 4 F on the cell's terrace", "sort": "a metal adatom's uptake of a ligand, and its desorption", "process": "chemical etching, by neutral molecules or atoms in a vacuum, with no ions, light or solvent", "equation": "*PtF + *F → PtF₂(g)", "notation": "A star marks an atom or group that is bound to the metal, and (g) one molecule in the gas. The adatom is written with every ligand that touches it, whether or not that also touches the terrace.", "surface": "Pt(111), with one Pt adatom as *PtF, and 4 further F on the terrace in each cell (3.7 per nm²). A learned potential relaxed 240 arrangements, and DFT 3 of the lowest that have just those ligands on the adatom, a further F near it and a whole terrace. The lowest that kept those ligands and the terrace in DFT began the search for paths. But the energies count from a form that r²SCAN+rVV10 puts about 0.08 eV lower. It came from a later check, which compared the minima that DFT had already met with any new ones that a learned potential proposed and DFT relaxed, with the further F at any distance. Another may be lower still.", "series": [{"series": "A metal's adatom takes a ligand from the terrace and desorbs (the element that it takes: F; the atoms of that element that it already has: 1; its other ligands, which are O atoms: 0; the atoms of that element on the cell's terrace: 4)", "what_changes": "the metal and its face", "here": "Pt on Pt(111)"}, {"series": "A metal's adatom takes a ligand from the terrace and desorbs (the metal and its face: Pt on Pt(111); the atoms of that element that it already has: 1; its other ligands, which are O atoms: 0; the atoms of that element on the cell's terrace: 4)", "what_changes": "the element that it takes", "here": "F"}, {"series": "A metal's adatom takes a ligand from the terrace and desorbs (the metal and its face: Pt on Pt(111); the element that it takes: F; its other ligands, which are O atoms: 0; the atoms of that element on the cell's terrace: 4)", "what_changes": "the atoms of that element that it already has", "here": 1}, {"series": "A metal's adatom takes a ligand from the terrace and desorbs (the metal and its face: Pt on Pt(111); the element that it takes: F; the atoms of that element that it already has: 1; its other ligands, which are O atoms: 0)", "what_changes": "the atoms of that element on the cell's terrace", "here": 4}], "method": {"slab": "The slab was cut from the bulk crystal, with 4 atomic layers. The lowest 2 are held at the bulk's places. For this record DFT relaxed all but the 32 held atoms of the slab's 70 (Pt₆₅F₅), in a periodic cell of 11.10 by 11.10 Å at 120° (1.07 nm²) that is 22.5 Å high.", "dft": "Plane-wave PAW DFT, with a cutoff of 570 eV (around which the plane waves fade out), a 3×3 mesh of k-points centred on Γ, Gaussian smearing of 0.2 eV and a dipole correction. Each gas is one molecule in a box, at the same cutoff. Structures were converged on r²SCAN+rVV10's own forces, to 0.03 eV/Å unless a doubt says otherwise, by our optimiser, in which a learned potential only chooses the next point. Each energy is then a single point with a search for lower electronic states, magnetic ones included. The values in rev-vdW-DF2 and RPBE are such single points on r²SCAN+rVV10's structures, and not those methods' own minima or saddles. RPBE has no dispersion term, so can put a state that dispersion binds, as it does a large adsorbed molecule, far too high.", "search": "Paths were searched with the potential PET-MAD (PET-MAD-S 1.6, learned from r²SCAN without spin), with D3(BJ) added. From 6 choices of reacting atoms it relaxed 430 poses with the bonds half made, tried to climb from 23 of them to saddles, and drove the bonds from 40 other starts, and found 52 paths, repeats included. The choices were of these sorts: with F pulled along the terrace; with F pulled off the terrace. 5 of the lowest paths were then tried in DFT. The record gives the lowest, preferring those without side reactions. Each saddle has a negative curvature in DFT, and was followed down on both sides. A lower path, or another reaction altogether, may exist. Beside those counts, a second search from 52 new starts, with another learned potential, offered DFT two further paths. The path leaves out a move of over 1 Å on the terrace. So a learned potential tried 259 hops, turns and uptakes, in search of a whole route, with any minima that the terrace's symmetry or an exchange of like atoms relates taken as one. DFT sized 1 route, by a few steps of relaxation at new minima, and across the proposed modes of new saddles.", "zero_point_terms": "They are harmonic, from the vibrations of 7 atoms at and around the reacting bonds, with all the others held.", "warnings": "The optimiser's points go through the program's interface for dynamics, which can warn of a trajectory's energy whenever the search jumps to an unrelated structure. A real change of electronic state at a given structure shows against its single point, and is then listed as a doubt."}, "known_errors": ["This sort of step hasn't been checked against measurements. In a related check of 14 measured bonds of H, O, Cl and I atoms to metals, r²SCAN+rVV10 overbound by a mean 12% (28% in the four with a halogen), where RPBE erred by 5%.", "In 25 such steps whose site and path were searched again, from other seeds and harder, the barrier moved by a mean 0.09 eV (16%). It fell by 0.1 to 0.2 eV in four, and rose by 0.1 to 0.5 eV in six. ", "Energies are electronic ones, extrapolated to no smearing, with no zero-point, thermal or entropy terms and no spin–orbit coupling. They hold for this slab and coverage, and the slab's size wasn't varied for this case.", "The adatom stands for one that a step edge, an ion or earlier etching has supplied, and the cost of making it isn't included. Real metals often etch through a thicker reacted layer, or as dimers and trimers, which weren't calculated."], "doubts": ["The leaving molecule has an open shell, for which semilocal DFT without spin–orbit coupling is less sure. That bears only on the energies to the gas.", "Some of these results are doubtful; see the notes after them."], "reacting_bonds": {"mechanism_searched": "The adatom binds one more F, which may also stay bound to the terrace. The path ends at the adsorbed PtF₂, if that has a minimum, and the desorption is then given only as an energy.", "bonds_to_form": ["Pt65–F68"]}, "outcome": "One saddle was found on the path. The step's largest rise is from the surface before the step to the products apart. The path's end is barely a minimum, and would hardly last. The barrier counts from before a move of 2.8 Å to the path's start, whose own saddle wasn't located. At the path's end the new ligand is clear of the terrace.", "values": [{"quantity": "barrier", "definition": "The energy of the saddle less that of the surface before the step. The path itself starts 0.06 eV above the latter, and no saddle between those two was converged.", "eV": {"r²SCAN+rVV10": 0.37, "rev-vdW-DF2": 0.38, "RPBE": 0.44}, "agreement": "The slab's 2 methods with dispersion span 0.01 eV, or 3% of r²SCAN+rVV10's value.", "zero_point_term_to_add_eV": {"r²SCAN+rVV10": -0.01}}, {"quantity": "reverse barrier", "definition": "The energy of the saddle less that of the path's end.", "eV": {"r²SCAN+rVV10": 0.01, "rev-vdW-DF2": 0.04, "RPBE": 0.13}, "agreement": "The slab's 2 methods with dispersion span 0.03 eV.", "zero_point_term_to_add_eV": {"r²SCAN+rVV10": 0.0}}, {"quantity": "largest rise", "definition": "Each method's own largest rise from one state to a later one, between the reactants and the products, among the states that it calculated. In r²SCAN+rVV10 it's from the surface before the step to the products apart.", "eV": {"r²SCAN+rVV10": 2.75, "rev-vdW-DF2": 2.52, "RPBE": 1.49}, "agreement": "The slab's 2 methods with dispersion span 0.23 eV, or 8% of r²SCAN+rVV10's value.", "zero_point_term_to_add_eV": {"r²SCAN+rVV10": -0.01}}, {"quantity": "reaction energy", "definition": "The energy of the products apart less that of the surface before the step. It's negative where the step releases energy. The surface after is the lowest of 3 relaxed forms.", "eV": {"r²SCAN+rVV10": 2.75, "rev-vdW-DF2": 2.52, "RPBE": 1.49}, "agreement": "The slab's 2 methods with dispersion agree on the sign, and span 0.23 eV, or 8% of r²SCAN+rVV10's value. RPBE, without dispersion, has the same sign as r²SCAN+rVV10.", "zero_point_term_to_add_eV": {"r²SCAN+rVV10": -0.01}}, {"quantity": "reaction energy before anything leaves", "definition": "The energy of the path's end less that of the surface before the step. The path's end may not be the adsorbed product's lowest form.", "eV": {"r²SCAN+rVV10": 0.36, "rev-vdW-DF2": 0.34, "RPBE": 0.31}, "agreement": "The slab's 2 methods with dispersion agree on the sign, and span 0.02 eV, or 6% of r²SCAN+rVV10's value. RPBE, without dispersion, has the same sign as r²SCAN+rVV10.", "zero_point_term_to_add_eV": {"r²SCAN+rVV10": 0.0}}, {"quantity": "desorption energy of what leaves", "definition": "The energy of the products apart less that of the path's end. It includes the surface's relaxation afterwards, and no barrier to it was searched for. The path's end may not be the adsorbed product's lowest form.", "eV": {"r²SCAN+rVV10": 2.39, "rev-vdW-DF2": 2.18, "RPBE": 1.18}, "agreement": "The slab's 2 methods with dispersion agree on the sign, and span 0.21 eV, or 9% of r²SCAN+rVV10's value. RPBE, without dispersion, has the same sign as r²SCAN+rVV10.", "zero_point_term_to_add_eV": {"r²SCAN+rVV10": -0.01}}, {"quantity": "reaction energy to the lowest adsorbed product found", "definition": "The energy of the lowest adsorbed product of a separate search, to which no path was calculated, less that of the surface before the step. In it the adatom is on 2 terrace atoms, and has F at 1.96 Å (on 1 terrace atom) and F at 1.97 Å (on 1 terrace atom).", "eV": {"r²SCAN+rVV10": -0.34, "rev-vdW-DF2": -0.14, "RPBE": 0.12}, "agreement": "The slab's 2 methods with dispersion agree on the sign, and span 0.20 eV, or 59% of r²SCAN+rVV10's value. RPBE, without dispersion, has the opposite sign to r²SCAN+rVV10."}, {"quantity": "desorption energy from the lowest adsorbed product found", "definition": "The energy of the products apart less that of this adsorbed product. No barrier to it was searched for.", "eV": {"r²SCAN+rVV10": 3.09, "rev-vdW-DF2": 2.66, "RPBE": 1.36}, "agreement": "The slab's 2 methods with dispersion agree on the sign, and span 0.43 eV, or 14% of r²SCAN+rVV10's value. RPBE, without dispersion, has the same sign as r²SCAN+rVV10."}], "rate_constants": {"about": "log₁₀ of rates in s⁻¹ over one saddle at one site, by harmonic transition-state theory. Each takes its method's energies, and r²SCAN+rVV10's quantum vibrations of the atoms that the zero-point terms cover, with those under 50 cm⁻¹ raised to that. The spread is that of the methods with dispersion. It isn't the whole error, since tunnelling, other paths, anharmonic motion and the other atoms' entropy are left out. None is given where a barrier is too low for the theory, or from a molecule that the method binds by under 3kT. They haven't been checked against measurements, and aren't rates of growth or etching.", "tables": [{"of": "From the surface before the step over the saddle. The products lie above this saddle, so the whole step can be far slower.", "rates": [{"celsius": 25, "log10_per_second": {"r²SCAN+rVV10": 5.8, "rev-vdW-DF2": 5.6, "RPBE": 4.6}, "spread_in_decades": 0.2}, {"celsius": 250, "log10_per_second": {"r²SCAN+rVV10": 8.5, "rev-vdW-DF2": 8.3, "RPBE": 7.8}, "spread_in_decades": 0.2}, {"celsius": 600, "log10_per_second": {"r²SCAN+rVV10": 9.9, "rev-vdW-DF2": 9.8, "RPBE": 9.4}, "spread_in_decades": 0.1}]}, {"of": "Backwards from the path's end over the saddle.", "rates": [{"celsius": 25, "log10_per_second": {"r²SCAN+rVV10": null, "rev-vdW-DF2": 11.3, "RPBE": 9.7}}, {"celsius": 250, "log10_per_second": {"r²SCAN+rVV10": null, "rev-vdW-DF2": 11.5, "RPBE": 10.7}}, {"celsius": 600, "log10_per_second": {"r²SCAN+rVV10": null, "rev-vdW-DF2": 11.7, "RPBE": 11.2}}]}]}, "notes": ["In the surface after the step the other adsorbed F atoms are in the lowest arrangement that was relaxed for this record, so the energies to the gas include their rearranging."], "states": {"about": "All of these are r²SCAN+rVV10's, unless a key names another method. An atom's number is its place in the cell, and a bonded neighbour is any atom within about 1.3 times the sum of the covalent radii, which at a saddle can be a mere contact. Energies count from the surface before the step, with any arriving gas far away. An imaginary wavenumber is from DFT's curvature along a direction that the optimiser's model gave, so its size is a lower limit. Atoms' moments are Hirshfeld's. Where a molecule has no bound empty level, its LUMO is a state of its box. A d band's centre is taken from 10 eV below the Fermi level to 5 eV above. The dipole is the whole cell's, and is positive where its positive end is on top.", "in_order": [{"state": "the surface before the step", "is": "a minimum", "energy_eV": 0.0, "lengths_Å": {"Pt65–F68": 4.37}, "bonded_neighbours_Å": {"Pt65": "F66 1.87, Pt53 2.52, Pt49 2.52, Pt52 2.53", "F68": "Pt51 1.93"}, "bader_charges_e": {"Pt65": 0.54, "F68": -0.53}, "work_function_eV": 7.51, "d_band_centres_from_the_fermi_level_eV": {"Pt65": -2.27}, "dipole_e_Å": -0.99}, {"state": "the path's start", "is": "a minimum", "energy_eV": 0.06, "lengths_Å": {"Pt65–F68": 3.17}, "other_bonds_since_the_reactants": "Pt56–F68, Pt57–F69 and Pt63–F70 formed, and Pt51–F68 and Pt56–F69 parted"}, {"state": "the saddle", "is": "a saddle", "energy_eV": 0.37, "lengths_Å": {"Pt65–F68": 1.99}, "imaginary_wavenumber_per_cm": 35, "bonded_neighbours_Å": {"Pt65": "F66 1.89, F68 1.99, Pt53 2.51, Pt52 2.51, Pt49 2.59", "F68": "Pt65 1.99"}, "bader_charges_e": {"Pt65": 0.84, "F68": -0.55}, "work_function_eV": 7.5, "dipole_e_Å": -0.99, "other_bonds_since_the_reactants": "Pt57–F69 and Pt63–F70 formed, and Pt51–F68 and Pt56–F69 parted"}, {"state": "the path's end", "is": "a minimum", "energy_eV": 0.36, "lengths_Å": {"Pt65–F68": 1.92}, "bonded_neighbours_Å": {"Pt65": "F66 1.90, F68 1.92, Pt53 2.51, Pt52 2.54, Pt49 2.57", "F68": "Pt65 1.92"}, "bader_charges_e": {"Pt65": 0.88, "F68": -0.52}, "work_function_eV": 7.67, "dipole_e_Å": -1.09, "other_bonds_since_the_reactants": "Pt57–F69 and Pt63–F70 formed, and Pt51–F68 and Pt56–F69 parted"}, {"state": "the surface after the step", "is": "a minimum", "work_function_eV": 6.95, "dipole_e_Å": -0.67}, {"state": "the leaving gas", "is": "a molecule of PtF₂", "lengths_Å": {"Pt65–F68": 1.82}, "bonded_neighbours_Å": {"Pt65": "F68 1.82, F66 1.82", "F68": "Pt65 1.82"}, "bader_charges_e": {"Pt65": 1.01, "F68": -0.5}, "moments_muB": {"molecule": 2.0, "Pt65": 1.41, "F66": 0.29, "F68": 0.29}, "homo_lumo_gap_eV": {"r²SCAN+rVV10": 1.57}}]}, "structures": {"about": "Positions in Å of the reacting groups and the atoms that hold them, with the vacuum along +z. The minima and saddles are r²SCAN+rVV10's. The slab is periodic in its plane, so two bonded atoms may be printed a cell apart.", "the path's start": "Pt49 -0.01 6.44 12.82; Pt52 1.44 3.97 12.81; Pt53 2.83 6.41 12.82; Pt56 4.22 3.95 12.86; Pt65 1.40 5.61 14.73; F66 1.32 5.77 16.59; F68 4.07 3.91 14.80", "the saddle": "Pt49 0.05 6.42 12.92; Pt52 1.47 3.93 12.77; Pt53 2.87 6.40 12.77; Pt56 4.21 3.95 12.86; Pt65 1.63 5.48 14.75; F66 1.20 5.87 16.54; F68 3.23 4.45 15.31", "the path's end": "Pt49 0.06 6.43 12.86; Pt52 1.52 3.95 12.85; Pt53 2.88 6.38 12.82; Pt56 4.26 3.94 12.81; Pt65 1.54 5.60 14.79; F66 0.91 6.54 16.31; F68 2.67 4.59 15.96"}, "notes_on_the_results": {"doubts": ["The program warned of the electronic state or energy of the lowest adsorbed product (unconfirmed nonmagnetic state).", "By the path's start, Pt63–F70 formed too. The equation doesn't show that, and the energies include it.", "The program warned of the electronic state or energy of the surface before the step (unconfirmed nonmagnetic state).", "The program warned of the electronic state or energy of the path's start (unconfirmed nonmagnetic state).", "The program warned of the electronic state or energy of the saddle (unconfirmed nonmagnetic state).", "The program warned of the electronic state or energy of the path's end (unconfirmed nonmagnetic state).", "The program warned of the electronic state or energy of the surface after the step (unconfirmed nonmagnetic state)."]}, "run_times": ["search for an adatom's site with the learned potential PET-MAD and D3(BJ), 2 runs (70 atoms): 726 to 1,021 s each on 16 vCPUs (AMD EPYC).", "r²SCAN+rVV10 relaxation, with the learned potential PET-MAD choosing the steps, 13 runs (67 to 70 atoms): 175 to 558 s each on 16 vCPUs (AMD EPYC, AMD EPYC 9755, Intel Xeon).", "r²SCAN+rVV10 single point, with a search for lower electronic states, 15 runs (67 to 70 atoms): 1,401 to 4,466 s each on 16 vCPUs (AMD EPYC, AMD EPYC 9755, Intel Xeon).", "r²SCAN+rVV10 relaxations of a molecule in the DFT code, from several shapes and spins (3 atoms): 903 s on 8 vCPUs (AMD EPYC).", "starts for a second search with the learned potential PET-MAD and D3(BJ), 2 runs (70 atoms): 182 to 305 s each on 8 vCPUs (AMD EPYC, Intel Xeon).", "searches for saddles and their ends with a learned potential, and not DFT, 7 runs (70 atoms): 17 to 85 s each on one shared H100.", "single points on a second search's paths with the learned potential PET-MAD and D3(BJ), 2 runs (70 atoms): 68 to 73 s each on 4 vCPUs (AMD EPYC, Intel Xeon).", "search for the step's paths with the learned potential PET-MAD and D3(BJ), 2 runs (70 atoms): 959 to 1,098 s each on 16 vCPUs (AMD EPYC).", "r²SCAN+rVV10 search for saddles and their ends in the DFT code, with the learned potential PET-MAD choosing the steps (70 atoms): 2,783 s on 16 vCPUs (AMD EPYC).", "relaxations with the learned potential PET-MAD and D3(BJ) (67 atoms): 218 s on 8 vCPUs (AMD EPYC).", "r²SCAN+rVV10 relaxation of a molecule in the DFT code, with the learned potential PET-MAD choosing the steps, 2 runs (3 atoms): 41 to 130 s each on 8 vCPUs (AMD EPYC, Intel Xeon).", "r²SCAN+rVV10 single point of a molecule in the DFT code, with a search for lower electronic states, 2 runs (3 atoms): 32 to 40 s each on 8 vCPUs (AMD EPYC, Intel Xeon).", "rev-vdW-DF2 single point of a molecule in the DFT code, with a search for lower electronic states (3 atoms): 16 s on 8 vCPUs (AMD EPYC).", "RPBE single point of a molecule in the DFT code, with a search for lower electronic states (3 atoms): 21 s on 8 vCPUs (AMD EPYC).", "rev-vdW-DF2 single point, with a search for lower electronic states, 2 runs (70 atoms): 670 to 1,088 s each on 16 vCPUs (AMD EPYC 9755, Intel Xeon).", "RPBE single point, with a search for lower electronic states, 2 runs (70 atoms): 674 to 1,200 s each on 16 vCPUs (AMD EPYC 9755, Intel Xeon).", "rev-vdW-DF2 single points on 3 structures in the DFT code, with a search for lower electronic states (70 atoms): 1,004 s on 16 vCPUs (AMD EPYC).", "RPBE single points on 3 structures in the DFT code, with a search for lower electronic states (70 atoms): 2,422 s on 16 vCPUs (Intel Xeon).", "r²SCAN+rVV10 force constants by finite differences in the DFT code, 4 runs (67 to 70 atoms): 732 to 3,505 s each on 16 vCPUs (AMD EPYC, AMD EPYC 9755, Intel Xeon).", "r²SCAN+rVV10 force constants by finite differences in the DFT code (3 atoms): 103 s on 8 vCPUs (AMD EPYC).", "relaxations with a learned potential, and not DFT (70 atoms): 1 s on one shared H100.", "r²SCAN+rVV10 rough relaxation of a proposed saddle across its mode in the DFT code, with the learned potential PET-MAD choosing the steps (70 atoms): 194 s on 16 vCPUs (Intel Xeon 6975P-C)."]}